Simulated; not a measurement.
{"title": "HCl breaking the Si–O back bond of (*O)₃Si(OH), on amorphous SiO₂ with 1.4 free OH per nm², at site 2", "sort": "cleavage of a back bond", "process": "chemical etching, by neutral molecules or atoms in a vacuum, with no ions, light or solvent", "equation": "(*O)₃Si(OH) + HCl(g) → (*O)₂SiCl(OH) + *OH", "notation": "A star marks an atom that is bound to the rest of the solid, a dot a dangling bond, and (g) one molecule or atom in the gas.", "surface": "amorphous SiO₂ with 1.4 free OH per nm². The values are those of this slab's site 2 alone, and a glass's other sites can differ widely, even with the same formula.", "molecules": ["HCl, hydrogen chloride"], "series": [{"series": "A molecule breaks one of a surface atom's bonds (the proton's relay: none; the surface: amorphous SiO₂ with 1.4 free OH per nm²; the site: 2; the bond: to *O (a back bond); the atom's end groups: (OH); the atom's bonds to the solid: 3)", "what_changes": "the etchant", "here": "HCl"}, {"series": "A molecule breaks one of a surface atom's bonds (the etchant: HCl; the proton's relay: none; the surface: amorphous SiO₂ with 1.4 free OH per nm²; the site: 2; the bond: to *O (a back bond); the atom's bonds to the solid: 3)", "what_changes": "the atom's end groups", "here": "(OH)"}, {"series": "A molecule breaks one of a surface atom's bonds (the etchant: HCl; the proton's relay: none; the atom's end groups: (OH); the atom's bonds to the solid: 3; the kind of bond: one to the solid)", "what_changes": "the surface and its site, and where an atom has unlike bonds the one that breaks", "here": "amorphous SiO₂ with 1.4 free OH per nm²; site 2; (*O)₃Si(OH); bond to *O (a back bond)"}], "method": {"slab": "The slab was cut from a glass that the learned potential PET-MAD-S 1.6 quenched from the melt, and that r²SCAN+rVV10 relaxed to zero stress. Its lower part is held, and the cut bonds there are capped with H or OH. That potential chose which silanols to condense, and annealed the top, and r²SCAN+rVV10 then chose among several forms. For this record DFT relaxed all but the 34 held atoms of the slab's 95 (Si₂₉H₈O₅₈), in a periodic cell of 12.05 by 12.04 Å at 91° (1.45 nm²) that is 25 Å high. The cell's sides and the held atoms' places were set beforehand, with our DFT code, another plane-wave PAW code.", "dft": "Plane-wave PAW DFT in VASP 6.6.1, with a cutoff of 500 eV, the Γ point alone, Gaussian smearing of 0.01 eV and a dipole correction. Each gas is one molecule in a box, at the same cutoff. The PAW datasets are VASP's Cl_h, H_GW, O_GW_new and Si, whose projectors are applied in real space on slabs. Structures were converged on r²SCAN+rVV10's own forces, to 0.03 eV/Å unless a doubt says otherwise, by our optimiser, in which a learned potential only chooses the next point. Each energy is then a single point from a fresh start, with its total moment held at a whole number. Where a closed shell on a slab had orbitals that polarise easily, or a narrow gap, a start with opposed moments was tried too, and a triplet if that won, if the gap was narrow or, in r²SCAN+rVV10, if one atom had filled and empty levels close together. A molecule with a small gap was tried at other total moments. Other methods began from r²SCAN+rVV10's moments, and on a slab kept an open shell's total. The lowest state is given, and that search can miss a lower one. The values in HSE06-D3(BJ), rev-vdW-DF2 and RPBE are such single points on r²SCAN+rVV10's structures, and not those methods' own minima or saddles. RPBE has no dispersion term, so can put a state that dispersion binds, as it does a large adsorbed molecule, far too high. Short launches in RPBE start each run, seed its spins, and print the charges of r²SCAN+rVV10's orbitals, which they then hold still. Their energies and forces, of which VASP can warn, aren't used. HSE06's exact exchange is on VASP's coarser grid (PRECFOCK = Fast), which by an estimate puts about 1% of such cases off by 0.02 to 0.05 eV, or over 10% of a small value.", "search": "Paths were searched with the potential PET-MAD (PET-MAD-S 1.6, learned from r²SCAN without spin), with D3(BJ) added. From 3 choices of reacting atoms it relaxed 179 poses with the bonds half made, tried to climb from 26 of them to saddles, and drove the bonds from 16 other starts, and found 39 paths, repeats included. 4 of the lowest paths were then tried in DFT. The record gives one that runs downhill from the gas if there is one, and otherwise the lowest, preferring those without side reactions. Each saddle has a negative curvature in DFT, and was followed down on both sides. A lower path, or another reaction altogether, may exist. Any barrier between the gas and the path's start wasn't searched for in DFT. Beside those counts, a second search from 40 new starts, with another learned potential, offered DFT no further path. The lowest product was also sought by a second search, from new starts.", "clusters": "A value “on a cluster” is the slab's in HSE06-D3(BJ), plus the named method's less HSE06-D3(BJ)'s on H13ClO10Si5, which is cut from each structure around the reacting atoms, with H on its 11 cut bonds. A gas is its own cluster. Those runs are PySCF's, all-electron and scalar-relativistic (X2C), with density fitting and no counterpoise correction. The functionals are in x2c-TZVPPall with added diffuse functions, and the VV10 and rVV10 terms are evaluated on densities that were converged without them. Whatever the cluster leaves out, such as most of a molecule's binding by dispersion, stays the hybrid's. As a test of the cut, the change from r²SCAN+rVV10 to HSE06-D3(BJ) in the barrier differs by 0.00 eV between cluster and slab, or 0% of that value. In six steps of deposition, ωB97M-V's values on a cluster lay a mean 0.07 eV (6%) from its values on the whole slab in our DFT code, mostly binding more, and 0.19 eV (25%) for one adsorption.", "zero_point_terms": "They are harmonic, from the vibrations of 9 atoms at and around the reacting bonds, with all the others held. DFT's are from central differences of 0.03 Å, which soften the turning of an X–H, so that a free H₂'s or HF's reads up to about 200i cm⁻¹. "}, "known_errors": ["Where 17 saddles from the same search were set against experiments, mostly for small molecules on silicon and metals, r²SCAN+rVV10's energy from the gas was off by 0.38 eV on average (70% of their mean size), and too low in 16. Against seven measured activation energies of eliminations from silanes, halodisilanes and germanes in the gas, r²SCAN+rVV10 with zero-point terms was off by 0.18 eV on average (8%), and missed our mark on the changes between like reactions (0.28 eV off, or about 100% of their mean size). On those molecules ωB97M-V (7%) and CCSD(T) (5%) met our marks. The highest step of one atom's removal didn't predict the measured activation energies of eight whole etches of Si and SiO₂, and missed our mark. Three of those, all by halogens or their atoms, had a stage for which no path to a stable product was found, and the other five were off by 0.8 eV on average (about 80%). These checks, and any counts of repeated searches, are from calculations in our DFT code, another code. The quickest 26 of 28 steps that were searched afresh in both codes had the same sort of outcome, though in one a search found only a part of the path. Their r²SCAN+rVV10 barriers and other energies differed by a mean 0.018 eV (under 2%), and by at most 0.05 eV but for two reaction energies (0.13 and 0.28 eV), whose searches probably found different products. The other 2 weren't compared.", "In a random 44 steps with a whole barrier, a harder search from another seed moved that by a mean 0.04 eV (3%), and lowered no highest saddle by over 0.05 eV, but in two it found only a barrier 0.3 or 0.5 eV (5 or 48%) higher. Of eight with a partial or stray path, it lowered one by 1.05 eV (75% of those barriers' mean). Of 11 with no barrier, it gave a saddle in one. ", "Energies are electronic ones, extrapolated to no smearing, with no zero-point, thermal or entropy terms and no spin–orbit coupling. They hold for this slab and coverage, and the slab's size wasn't varied for this case."], "doubts": ["This is one patch of 1.5 nm² of one glass, whose sites differ from each other and from other patches'. It has strained small rings, and hollows about 5 Å deep. Its two silanols are a vicinal pair, with no hydrogen bond. One top Si is strongly flattened, and may be unusually reactive.", "Some of these results are doubtful; see the notes after them."], "reacting_bonds": {"mechanism_searched": "The reacting Si atom gains Cl, and the O atom from which it parts gains H.", "site_and_mechanism": "directly", "bonds_to_form": ["Si72–Cl96", "O93–H97"], "bonds_to_break": ["Cl96–H97", "Si72–O93"]}, "outcome": "One saddle was found on the path.", "values": [{"quantity": "barrier", "definition": "The energy of the saddle less that of the adsorbed complex. The path itself starts 0.12 eV above the latter, and no barrier between those two was calculated.", "eV": {"r²SCAN+rVV10": 1.18, "HSE06-D3(BJ)": 1.21, "rev-vdW-DF2": 1.15, "RPBE": 1.04, "ωB97M-V on a cluster": 1.22}, "agreement": "The slab's 3 methods with dispersion span 0.06 eV, or 5% of r²SCAN+rVV10's value.", "zero_point_term_to_add_eV": {"r²SCAN+rVV10": 0.05}}, {"quantity": "saddle's energy from the gas", "definition": "The energy of the saddle less that of the reactants apart. It's negative where the saddle lies below the gas's level.", "eV": {"r²SCAN+rVV10": 0.69, "HSE06-D3(BJ)": 0.73, "rev-vdW-DF2": 0.69, "RPBE": 1.17, "ωB97M-V on a cluster": 0.81}, "agreement": "The slab's 3 methods with dispersion agree on the sign, and span 0.04 eV, or 6% of r²SCAN+rVV10's value. RPBE, without dispersion, has the same sign as r²SCAN+rVV10.", "zero_point_term_to_add_eV": {"r²SCAN+rVV10": 0.11}}, {"quantity": "reverse barrier", "definition": "The energy of the saddle less that of the path's end.", "eV": {"r²SCAN+rVV10": 2.21, "HSE06-D3(BJ)": 2.28, "rev-vdW-DF2": 2.02, "RPBE": 2.14, "ωB97M-V on a cluster": 2.26}, "agreement": "The slab's 3 methods with dispersion span 0.26 eV, or 12% of r²SCAN+rVV10's value.", "zero_point_term_to_add_eV": {"r²SCAN+rVV10": -0.03}}, {"quantity": "largest rise", "definition": "Each method's own largest rise from one state to a later one, between the reactants and the products, among the states that it calculated. In r²SCAN+rVV10 it's from the adsorbed complex to the saddle.", "eV": {"r²SCAN+rVV10": 1.18, "HSE06-D3(BJ)": 1.21, "rev-vdW-DF2": 1.15, "RPBE": 1.17, "ωB97M-V on a cluster": 1.22}, "agreement": "The slab's 3 methods with dispersion span 0.06 eV, or 5% of r²SCAN+rVV10's value.", "zero_point_term_to_add_eV": {"r²SCAN+rVV10": 0.05}}, {"quantity": "adsorption energy", "definition": "The energy of the adsorbed complex less that of the reactants apart. It's negative where the gas binds, before it reacts. Only places near the reacting sites were searched.", "eV": {"r²SCAN+rVV10": -0.5, "HSE06-D3(BJ)": -0.49, "rev-vdW-DF2": -0.47, "RPBE": 0.14, "ωB97M-V on a cluster": -0.42}, "agreement": "The slab's 3 methods with dispersion agree on the sign, and span 0.03 eV, or 6% of r²SCAN+rVV10's value. RPBE, without dispersion, has the opposite sign to r²SCAN+rVV10.", "zero_point_term_to_add_eV": {"r²SCAN+rVV10": 0.06}}, {"quantity": "reaction energy", "definition": "The energy of the path's end less that of the reactants apart. It's negative where the step releases energy. The product is the minimum in which this path ends, and may not be the lowest.", "eV": {"r²SCAN+rVV10": -1.52, "HSE06-D3(BJ)": -1.55, "rev-vdW-DF2": -1.33, "RPBE": -0.97, "ωB97M-V on a cluster": -1.46}, "agreement": "The slab's 3 methods with dispersion agree on the sign, and span 0.22 eV, or 14% of r²SCAN+rVV10's value. RPBE, without dispersion, has the same sign as r²SCAN+rVV10.", "zero_point_term_to_add_eV": {"r²SCAN+rVV10": 0.14}}], "rate_constants": {"about": "log₁₀ of rates in s⁻¹ over one saddle at one site, by harmonic transition-state theory. Each takes its method's energies, and r²SCAN+rVV10's quantum vibrations of the atoms that the zero-point terms cover, with those under 50 cm⁻¹ raised to that. The spread is that of the methods with dispersion. It isn't the whole error, since tunnelling, other paths, anharmonic motion and the other atoms' entropy are left out. None is given where a barrier is too low for the theory, or from a molecule that the method binds by under 3kT. They haven't been checked against measurements, and aren't rates of growth or etching.", "tables": [{"of": "From the gas over the saddle. It's for a free site and an ideal gas at 1 Torr, and holds while adsorbed molecules mostly desorb again. None is given where they would mostly fill the site. ", "rates": [{"celsius": 25, "log10_per_second": {"r²SCAN+rVV10": -11.2, "HSE06-D3(BJ)": -11.8, "rev-vdW-DF2": -11.1, "RPBE": -19.4, "ωB97M-V on a cluster": -13.2}, "spread_in_decades": 2.1}, {"celsius": 250, "log10_per_second": {"r²SCAN+rVV10": -5.5, "HSE06-D3(BJ)": -5.9, "rev-vdW-DF2": -5.5, "RPBE": -10.2, "ωB97M-V on a cluster": -6.7}, "spread_in_decades": 1.2}, {"celsius": 600, "log10_per_second": {"r²SCAN+rVV10": -2.5, "HSE06-D3(BJ)": -2.7, "rev-vdW-DF2": -2.5, "RPBE": -5.3, "ωB97M-V on a cluster": -3.2}, "spread_in_decades": 0.7}]}, {"of": "From the adsorbed complex over the saddle. The molecule can desorb instead, so this doesn't rank gases by how readily they react.", "rates": [{"celsius": 25, "log10_per_second": {"r²SCAN+rVV10": -8.8, "HSE06-D3(BJ)": -9.3, "rev-vdW-DF2": -8.3, "RPBE": null, "ωB97M-V on a cluster": -9.5}, "spread_in_decades": 1.2}, {"celsius": 250, "log10_per_second": {"r²SCAN+rVV10": 0.1, "HSE06-D3(BJ)": -0.1, "rev-vdW-DF2": 0.4, "RPBE": null, "ωB97M-V on a cluster": -0.3}, "spread_in_decades": 0.7}, {"celsius": 600, "log10_per_second": {"r²SCAN+rVV10": 4.9, "HSE06-D3(BJ)": 4.7, "rev-vdW-DF2": 5.0, "RPBE": null, "ωB97M-V on a cluster": 4.6}, "spread_in_decades": 0.4}]}, {"of": "Backwards from the path's end over the saddle.", "rates": [{"celsius": 25, "log10_per_second": {"r²SCAN+rVV10": -24.6, "HSE06-D3(BJ)": -25.7, "rev-vdW-DF2": -21.3, "RPBE": -23.4, "ωB97M-V on a cluster": -25.5}, "spread_in_decades": 4.4}, {"celsius": 250, "log10_per_second": {"r²SCAN+rVV10": -8.7, "HSE06-D3(BJ)": -9.4, "rev-vdW-DF2": -6.9, "RPBE": -8.1, "ωB97M-V on a cluster": -9.3}, "spread_in_decades": 2.5}, {"celsius": 600, "log10_per_second": {"r²SCAN+rVV10": -0.4, "HSE06-D3(BJ)": -0.8, "rev-vdW-DF2": 0.7, "RPBE": 0.0, "ωB97M-V on a cluster": -0.7}, "spread_in_decades": 1.5}]}]}, "notes": ["A separate search over sites and conformers found no product of this equation alone that lies more than 0.05 eV below this path's."], "states": {"about": "All of these are r²SCAN+rVV10's, unless a key names another method. An atom's number is its place in the cell, and a bonded neighbour is any atom within about 1.3 times the sum of the covalent radii, which at a saddle can be a mere contact. Energies count from the surface before the step, with any arriving gas far away. An imaginary wavenumber is from DFT's curvature along a direction that the optimiser's model gave, so its size is roughly a lower limit. Stiff vibrations are the harmonic ones above 1300 cm⁻¹, of the atoms around the reacting bonds alone. A slab's gap and edges are those of the whole thin slab at its k-points, surface states and underside included, so they aren't the material's own. Where a molecule has no bound empty level, its LUMO is a state of its box. The dipole is the whole cell's, and is positive where its positive end is on top. Bader's charges are from VASP's smooth valence density, in basins that critic2 found, and in tests lay up to 0.23 e from those of our DFT code (about 6% of Si's, and 10% of H's). ", "in_order": [{"state": "the surface before the step", "is": "a minimum", "lengths_Å": {"Si72–O93": 1.66}, "stiff_vibrations_per_cm": [3860], "bonded_neighbours_Å": {"Si72": "O91 1.62, O60 1.64, O70 1.64, O93 1.66", "O93": "Si74 1.64, Si72 1.66"}, "bader_charges_e": {"Si72": 3.25, "O93": -1.61}, "gap_eV": {"r²SCAN+rVV10": 5.79, "HSE06-D3(BJ)": 6.9}, "band_edges_from_the_vacuum_eV": {"r²SCAN+rVV10": {"highest_filled": -8.0, "lowest_empty": -2.21}, "HSE06-D3(BJ)": {"highest_filled": -8.95, "lowest_empty": -2.05}}, "dipole_e_Å": -0.42, "angles_deg": {"Si72–O93–Si74": 143}}, {"state": "the arriving gas", "is": "a molecule of HCl", "lengths_Å": {"Cl96–H97": 1.28}, "stiff_vibrations_per_cm": [2979], "bonded_neighbours_Å": {"Cl96": "H97 1.28", "H97": "Cl96 1.28"}, "bader_charges_e": {"Cl96": -0.3, "H97": 0.3}, "homo_lumo_gap_eV": {"r²SCAN+rVV10": 7.79, "HSE06-D3(BJ)": 8.3}}, {"state": "the adsorbed complex", "is": "a minimum off the path, the lowest that was found with the gas whole, which may lie at another site", "energy_eV": -0.5, "lengths_Å": {"Cl96–H97": 1.33, "H97–O65": 1.62, "Cl96–H95": 2.3}, "stiff_vibrations_per_cm": [2238, 3859], "bonded_neighbours_Å": {"O65": "Si47 1.60, Si71 1.76", "H95": "O94 0.97", "Cl96": "H97 1.33", "H97": "Cl96 1.33"}, "bader_charges_e": {"O65": -1.59, "H95": 0.69, "Cl96": -0.46, "H97": 0.43, "sum over the atoms from the gas": -0.03}, "gap_eV": {"r²SCAN+rVV10": 5.7, "HSE06-D3(BJ)": 6.83}, "dipole_e_Å": -0.77, "other_bonds_since_the_reactants": "O50–Si71 formed"}, {"state": "the path's start", "is": "a minimum", "energy_eV": -0.38, "lengths_Å": {"Si72–Cl96": 4.56, "O93–H97": 2.89, "Cl96–H97": 1.32, "Si72–O93": 1.67}}, {"state": "the saddle", "is": "a saddle", "energy_eV": 0.69, "lengths_Å": {"Si72–Cl96": 2.61, "O93–H97": 1.02, "Cl96–H97": 1.83, "Si72–O93": 2.03}, "angles_deg": {"H97–Cl96–Si72": 60, "O93–Si72–Cl96": 69, "Cl96–H97–O93": 139, "Si72–O93–H97": 92}, "stiff_vibrations_per_cm": [2706, 3808], "bonded_neighbours_Å": {"Si72": "O91 1.61, O70 1.63, O60 1.65, O93 2.03, Cl96 2.61", "O93": "H97 1.02, Si74 1.69, Si72 2.03", "Cl96": "Si72 2.61", "H97": "O93 1.02"}, "bader_charges_e": {"Si72": 3.14, "O93": -1.52, "Cl96": -0.7, "H97": 0.66, "sum over the atoms from the gas": -0.04}, "gap_eV": {"r²SCAN+rVV10": 5.17, "HSE06-D3(BJ)": 6.03}, "dipole_e_Å": -0.65, "other_bonds_since_the_reactants": "O50–Si71 formed"}, {"state": "the path's end", "is": "a minimum", "energy_eV": -1.52, "lengths_Å": {"Si72–Cl96": 2.05, "O93–H97": 0.96, "Cl96–H97": 2.33, "Si72–O93": 4.32}, "stiff_vibrations_per_cm": [3712, 3738], "bonded_neighbours_Å": {"Si72": "O91 1.61, O70 1.61, O60 1.64, Cl96 2.05", "O93": "H97 0.96, Si74 1.60", "Cl96": "Si72 2.05", "H97": "O93 0.96"}, "bader_charges_e": {"Si72": 3.17, "O93": -1.5, "Cl96": -0.75, "H97": 0.7, "sum over the atoms from the gas": -0.05}, "gap_eV": {"r²SCAN+rVV10": 5.89, "HSE06-D3(BJ)": 7.02}, "dipole_e_Å": -0.47}]}, "structures": {"about": "Positions in Å of the reacting groups and the atoms that hold them, with the vacuum along +z. The minima and saddles are r²SCAN+rVV10's. The slab is periodic in its plane, so two bonded atoms may be printed a cell apart.", "the path's start": "O60 8.07 5.90 13.15; O70 9.83 6.08 15.13; Si72 8.28 5.69 14.76; Si74 7.52 2.65 14.74; O91 7.28 6.72 15.49; O93 7.86 4.16 15.29; Cl96 10.76 2.81 17.30; H97 9.91 2.43 16.37", "the saddle": "O60 7.92 5.90 13.19; O70 9.69 6.61 14.85; Si72 8.18 5.99 14.82; Si74 7.25 2.63 14.58; O91 7.01 6.93 15.40; O93 7.42 4.16 15.26; Cl96 8.76 5.33 17.28; H97 7.75 4.22 16.23", "the path's end": "O60 8.21 6.22 13.24; O70 9.95 6.37 15.27; Si72 8.59 6.96 14.65; Si74 7.20 2.25 14.91; O91 8.83 8.54 14.50; O93 6.87 3.28 16.09; Cl96 7.07 6.56 15.96; H97 6.96 4.23 15.96"}, "notes_on_the_results": {"doubts": ["By the saddle, O50–Si71 formed too. The equation doesn't show that, and the energies include it."]}, "run_times": ["search for the lowest product with the learned potential PET-MAD and D3(BJ) (97 atoms): 430 s on 16 vCPUs (Intel Xeon).", "search for the step's paths with the learned potential PET-MAD and D3(BJ) (97 atoms): 2,089 s on 16 vCPUs (AMD EPYC).", "starts for a second search with the learned potential PET-MAD and D3(BJ) (97 atoms): 405 s on 8 vCPUs (AMD EPYC).", "searches for saddles and their ends with a learned potential, and not DFT (97 atoms): 47 s on one shared H100.", "first guesses at the step's saddles with the learned potential PET-MAD and D3(BJ) (97 atoms): 258 s on 16 vCPUs (Intel Xeon).", "relaxations with a learned potential, and not DFT (97 atoms): 41 s on one shared H100.", "checks of the proposed structures with the learned potential PET-MAD and D3(BJ) (97 atoms): 28 s on 8 vCPUs (AMD EPYC).", "single points of a molecule or a capped cluster in HSE06-D3(BJ), ωB97M-V, r²SCAN+rVV10, in a triple-zeta basis, in PySCF, 4 runs (27 to 29 atoms): 340 to 660 s each on 16 vCPUs (AMD EPYC, Intel Xeon).", "single points of a molecule or a capped cluster in HSE06-D3(BJ), ωB97M-V, r²SCAN+rVV10, in a triple-zeta basis, in PySCF (2 atoms): 6 s on 8 vCPUs (AMD EPYC)."]}